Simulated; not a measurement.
{"formula": "NpAl2", "space_group": "Fd-3m", "property": "altermagnetism and spin splitting", "method": {"name": "r²SCAN", "program": "dft", "known_error": "Its classing of a given order agreed with a second analysis for all 137 antiferromagnets in our tests, so it is as sure as the calculated order and structure."}, "notes": ["These values belong to the calculated collinear order, which may well not be the real one, and another order would have others.", "In the calculated order, spins are opposed in half of the Np–Np pairs at 3.40 Å. The real crystal's pattern can be another.", "The values leave out spin–orbit coupling.", "The remaining notes are on the crystal's structure and ground state.", "A partly filled 5f shell has several states in r²SCAN, and a calculation can end in one that is up to 0.1 eV per atom above the lowest, with another gap and another ranking of the magnetic orders. In our tests, r²SCAN's volumes for metals with moments on uranium, plutonium or americium ran from 6% too small to 15% too large.", "The moments on neptunium are the spins alone, without the orbital moment, which opposes the spin and is usually as large or larger. The real moments on neptunium, and their order, may be quite different, and in many such metals they vanish.", "DFT can miss strong correlation in the 5f bands of neptunium, so the real states at the Fermi level may be quite different.", "r²SCAN can give a metal moments that are too large, or that the real one lacks, and can choose the wrong order."], "caution": "The crystal's structure or ground state is in some doubt; see the notes after the results.", "structure": {"origin_choice": 2, "cell": {"a": 7.857}, "sites": [["Np", "8a", 0.125, 0.125, 0.125], ["Al", "16d", 0.5, 0.5, 0.5]], "relaxed_in": "r²SCAN", "starting_structure": "a calculated one from the Materials Project"}, "values": {"is_altermagnet": false, "largest_spin_moment_within_a_sphere_μB": 3.84}, "measured": ["Measured: ordered moment 1.5 μB (cubic Laves phase (MgCu2 type), for Np, neutron diffraction or Mössbauer).", "Measured: ordered moment 1.5 μB (polycrystal, for Np, neutron diffraction)."], "ground_state": {"method": "r²SCAN", "program": "dft", "energy_above_hull_meV_per_atom": 0, "magnetic_order": "antiferromagnetic"}, "notes_on_the_results": {"notes": ["It isn't an altermagnet, since a translation takes one spin's atoms to the other's, which makes the two spins' bands the same at every k-point. None of the orders that were searched is one.", "The remaining notes are on the crystal's structure and ground state.", "In its magnetic order, a distortion shifts atoms by up to 0.04 Å, which is averaged out in the structure that is given."]}}